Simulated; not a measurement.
{"formula": "CrIr2Zn2", "space_group": "I4/mmm", "property": "altermagnetism and spin splitting", "method": {"name": "r²SCAN", "program": "dft", "known_error": "Its classing of a given order agreed with a second analysis for all 137 antiferromagnets in our tests, so it is as sure as the calculated order and structure."}, "notes": ["In the calculated order, spins are opposed in all of the Cr–Cr pairs at 2.96 Å and in none at 4.19 Å. The real crystal's pattern can be another.", "The values leave out spin–orbit coupling.", "The remaining notes are on the crystal's structure and ground state.", "r²SCAN puts the magnetic metals Cr, Fe and Co too low in energy beside many of their compounds, so one that has been made can seem unstable, most of all where that element is among its competing phases.", "r²SCAN can give a metal moments that are too large, or that the real one lacks, and can choose the wrong order."], "caution": "The crystal's structure or ground state is in some doubt; see the notes after the results.", "structure": {"cell": {"a": 2.964, "c": 15.418}, "sites": [["Cr", "2a", 0, 0, 0], ["Ir", "4e", 0, 0, 0.3999], ["Zn", "4e", 0, 0, 0.2011]], "relaxed_in": "r²SCAN", "starting_structure": "a calculated one from the Alexandria database"}, "values": {"is_altermagnet": false, "largest_spin_moment_within_a_sphere_μB": 2.42}, "ground_state": {"method": "r²SCAN", "program": "dft", "energy_above_hull_meV_per_atom": 46, "magnetic_order": "antiferromagnetic"}, "notes_on_the_results": {"notes": ["It isn't an altermagnet, since a translation takes one spin's atoms to the other's, which makes the two spins' bands the same at every k-point. None of the orders that were searched is one.", "The remaining notes are on the crystal's structure and ground state.", "The crystal's relaxation moved far from the starting structure."]}}